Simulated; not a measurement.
{"formula": "C24H16N2", "space_group": "P-1", "property": "refractive index and optical absorption", "method": {"name": "r²SCAN+rVV10 by independent particles, moved to HSE06's gap, without excitons, local fields, phonons or spin–orbit coupling", "program": "dft", "known_error": "In our tests on three crystals of molecules or rare-gas atoms the refractive index was 6 to 9% too high, partly because their relaxed cells are denser than the measured ones."}, "notes": ["Local fields, which are strong in a molecule or a molecular ion, would lower the index most along its bonds, and can halve the birefringence.", "The onsets rest on HSE06's gap, which is too narrow in such crystals, and leave out excitons, which lower a real edge and so take back much of that error, or reverse it. In our two tests, that gap lay 0.3 and 0.4 eV above the measured edge of absorption.", "Coordinates of k are in the reciprocal axes of the conventional cell."], "caution": "The crystal's structure or ground state is in some doubt; see the notes after the results.", "structure": {"cell": {"a": 6.644, "b": 7.964, "c": 9.139, "alpha": 81.33, "beta": 70.87, "gamma": 62.6}, "sites": [["C", "2i", 0.0268, 0.2184, 0.371], ["C", "2i", 0.1115, 0.9344, 0.8451], ["C", "2i", 0.1356, 0.9972, 0.0903], ["C", "2i", 0.1881, 0.7994, 0.5859], ["C", "2i", 0.2427, 0.9347, 0.9391], ["C", "2i", 0.2445, 0.8644, 0.6893], ["C", "2i", 0.2849, 0.3264, 0.7737], ["C", "2i", 0.3023, 0.6272, 0.3435], ["C", "2i", 0.3354, 0.4241, 0.8599], ["C", "2i", 0.351, 0.7262, 0.4312], ["C", "2i", 0.4399, 0.251, 0.6303], ["C", "2i", 0.4577, 0.553, 0.1998], ["H", "2i", 0.1238, 0.3078, 0.8184], ["H", "2i", 0.1443, 0.6042, 0.3891], ["H", "2i", 0.2449, 0.9888, 0.1592], ["H", "2i", 0.2129, 0.4832, 0.9718], ["H", "2i", 0.4334, 0.8819, 0.8904], ["H", "2i", 0.3958, 0.1755, 0.5662], ["H", "2i", 0.4234, 0.8517, 0.6541], ["H", "2i", 0.4177, 0.4737, 0.1361], ["N", "2i", 0.197, 0.2402, 0.3385]], "relaxed_in": "r²SCAN+rVV10", "starting_structure": "a measured one from the Crystallography Open Database"}, "values": {"refractive_index_at_long_wavelengths": 2.09, "electronic_permittivity": 4.38, "refractive_index_at_589_nm": 2.74, "refractive_index_at_589_nm_by_polarisation": {"at 38° from b": 1.6, "at 14° from a": 2.08, "at 21° from c": 3.95}, "birefringence_at_long_wavelengths": 1.045, "birefringence_at_589_nm": 2.352, "abbe_number": null, "onset_of_direct_absorption_at_1_per_μm_eV": 2.24, "onset_above_band_gap_eV": 0.0, "onset_of_direct_absorption_at_10_per_μm_eV": 2.28, "direct_absorption_at_589_nm_per_μm": 0, "efficiency_of_an_ideal_solar_cell_0.5_μm_thick_by_direct_absorption_percent": 17.7}, "ground_state": {"method": "r²SCAN+rVV10", "program": "dft", "energy_above_hull_meV_per_atom": 227, "magnetic_order": "none"}, "notes_on_the_results": {"notes": ["Every transition is moved up by 0.55 eV, which makes the least direct gap 2.24 eV, as in HSE06. That is also its band gap.", "The transition across r²SCAN+rVV10's least direct gap, at the zone-boundary point k = (0, 0, 0.5), is allowed: its Kane energy 2|p|²/m is 1.68 eV, as a mean over polarisations.", "Some polarisation reaches 1 per μm at 2.24 eV, and at 3.64 eV all of them do, a spread of 1.40 eV. The first polarisation lies at 13° from c and the last at 46° from b, 61° apart.", "Up to 9 eV, the mean ε₂, smoothed by 0.1 eV, has peaks of 8.4 at 2.5 eV, 0.90 at 3.7 eV, 4.9 at 5.9 eV and 1.2 at 7.4 eV.", "The mean index doesn't rise from 656 nm to 486, where it is 2.46 and 2.10, so it has no Abbe number.", "Sunlight (AM1.5G) offers 9.9 mA/cm² above the band gap of 2.24 eV, of which a film 500 nm thick on a mirror, with no reflection at its front, absorbs 9.9. With only the radiative loss of a perfect absorber with that gap, a film's efficiency would be 17.7%.", "The remaining notes are on the crystal's structure and ground state.", "Its volume ends 8% smaller and its cell's b ends 7% shorter than in the measured structure from which it began. The calculation leaves out thermal and zero-point expansion.", "In our tests on crystals of molecules, so narrow a gap in r²SCAN+rVV10 was typically 25 to 40% narrower than HSE06's, which may itself be too narrow."]}, "run_times": {"this_property": ["HSE06 single point with band energies (42 atoms, 24 k-points, bands at 5 k-points): 27 s on 16 vCPUs (AMD EPYC).", "r²SCAN+rVV10 single point with independent-particle optics (42 atoms, 60 k-points, 161 bands, k·p interpolation between the k-points): 32 s on 16 vCPUs (AMD EPYC).", "r²SCAN+rVV10 single point with independent-particle optics (42 atoms, 60 k-points, 1 k-point for the optics, 55 empty bands): 21 s on 16 vCPUs (AMD EPYC).", "Together these used 21 vCPU-minutes."]}}